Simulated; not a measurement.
{"formula": "CoIr8", "space_group": "I4/mmm", "property": "Mössbauer parameters", "of": {"nucleus": "193Ir"}, "method": {"name": "r²SCAN", "program": "dft", "known_error": "These runs use the DFT code's usual PAW data, as the ground state did."}, "notes": ["The hyperfine field rests on the calculated magnetic order, leaves out its orbital and dipolar parts, which can be as large, and isn't given as a value. It has hardly been tested at this nucleus, and may be several times off.", "Spin–orbit coupling is left out, which can move the gradients at and beside Ir. In our tests it moved some heavy elements' by next to nothing, and Bi's in Bi₂Se₃ by over half.", "The gradients are those of the magnetic state, whose order, uneven filling of the orbitals or slight distortion can give a site a gradient or an asymmetry that the structure's symmetry forbids.", "Where the asymmetry is near 1, the signs and Vzz's axis say little.", "The remaining notes are on the crystal's structure and ground state.", "r²SCAN puts the magnetic metals Cr, Fe and Co too low in energy beside many of their compounds, so one that has been made can seem unstable, most of all where that element is among its competing phases.", "r²SCAN can give a metal moments that are too large, or that the real one lacks, and can choose the wrong order."], "structure": {"cell": {"a": 8.096, "c": 3.819}, "sites": [["Co", "2a", 0, 0, 0], ["Ir", "8h", 0.3339, 0.3339, 0], ["Ir", "8i", 0.3319, 0, 0]], "relaxed_in": "r²SCAN", "starting_structure": "a calculated one from the Alexandria database"}, "values": {"sites": {"Ir1": {"isomer_shift_mm_per_s": 0.24, "quadrupole_splitting_mm_per_s": -0.93, "Vzz_1e21_V_per_m2": -5.94, "asymmetry": 0.26, "Vzz_axis": "at right angles to c", "contact_hyperfine_field_T": null}, "Ir2": {"isomer_shift_mm_per_s": 0.16, "quadrupole_splitting_mm_per_s": 0.62, "Vzz_1e21_V_per_m2": 3.5, "asymmetry": 0.97, "contact_hyperfine_field_T": null}}, "mean_isomer_shift_mm_per_s": 0.2}, "ground_state": {"method": "r²SCAN", "program": "dft", "energy_above_hull_meV_per_atom": 25, "magnetic_order": "antiferromagnetic"}, "notes_on_the_results": {"notes": ["The parameters are for atoms at rest. Velocities are for the γ ray of 73 keV. The splitting has the sign of eQVzz, for the ground level's tabulated quadrupole moment Q of +751 mb (Stone, IAEA, INDC(NDS)-0833, 2021). A site's number counts its element's sites in the structure's order.", "At Ir1 the calculation gives a contact hyperfine field of size 12.1 T.", "At Ir2 the asymmetry is so near 1 that the quadrupole splitting and Vzz have no sign.", "At Ir2 the calculation gives a contact hyperfine field of size 12.7 T.", "By Löwdin's projections in the DFT code, Ir1's d orbitals hold 7.87 electrons, and dxy + dx²−y² − (dxz + dyz)/2 − dz² is +0.02, with z along the axis of Vzz; Ir2's d orbitals hold 7.88 electrons, and dxy + dx²−y² − (dxz + dyz)/2 − dz² is 0.00, with z along the axis of Vzz. These counts move charge from anions to cations, so they compare only between sites with like neighbours, and to about 0.03 electron. A positive imbalance makes Vzz more positive, but uneven p orbitals, which aren't counted, often outweigh it.", "The isomer shift is against Ir metal, from the density at the nucleus by a straight line that is fitted to the measured shifts of 7 sites. So few sites make the known error itself unsure, and five of them are complex ions, which we calculated in salts of our own choice."]}, "run_times": {"this_property": ["r²SCAN single point with electric field gradients (18 atoms, 704 k-points, spin-polarised): 2.1 min on 16 vCPUs (Intel Xeon).", "r²SCAN single point with electric field gradients on a coarser k-mesh as a check (18 atoms, 350 k-points, spin-polarised): 2.6 min on 4 vCPUs (Intel Xeon).", "r²SCAN single point (18 atoms, 350 k-points, spin-polarised): 32 s on 16 vCPUs (AMD EPYC).", "Together these used 53 vCPU-minutes."]}}